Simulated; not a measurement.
{"formula": "Mn2VTe4", "space_group": "C2/m", "property": "magnetic moments under pressure", "method": {"name": "r²SCAN, from cells of slightly less and more volume with the shape and atoms relaxed, at 0 K", "program": "dft", "known_error": "In our tests of r²SCAN on three strongly magnetic metals, the net moment's fall with pressure was within 12% of the measured one in two of them, but three times too small in YFe₂, and in 29 crystals whose d ln m/d ln V was 1 or more, another meta-GGA found no magnetic order in half, and typically differed by a factor of two in the rest."}, "notes": ["r²SCAN can give V, Cr or Mn moments that are too large, or that the real metal lacks, and may then make it far too soft. In one test, on ten metals in which a third or more of the atoms were of those elements and had at least 1 μB, three bulk moduli were 24 to 43% below the measured ones, and the rest within 18%.", "The values leave out spin–orbit coupling.", "The remaining notes are on the crystal's structure and ground state.", "r²SCAN can give a metal moments that are too large, or that the real one lacks, and can choose the wrong order."], "structure": {"cell": {"a": 14.124, "b": 4.079, "c": 7.034, "beta": 118.29}, "sites": [["Mn", "4i", 0.2625, 0, 0.2828], ["V", "2a", 0, 0, 0], ["Te", "4i", 0.1128, 0, 0.4477], ["Te", "4i", 0.3694, 0, 0.0254]], "relaxed_in": "r²SCAN", "starting_structure": "a calculated one from the Alexandria database"}, "values": {"log_moment_slope_with_log_volume": 0.34, "hydrostatic_bulk_modulus_GPa": 53.2}, "ground_state": {"method": "r²SCAN", "program": "dft", "energy_above_hull_meV_per_atom": 49, "magnetic_order": "ferromagnetic"}, "notes_on_the_results": {"notes": ["With 2% less and more volume (steps of 0.02 in ln V), and the shape and atoms relaxed, in the same magnetic order, the pressure changes by +1.11 and −1.02 GPa, which is a bulk modulus of 53.2 GPa. Each 1% of volume changes a by 0.35%, b by 0.31% and c by 0.35%, and the angles too.", "The integral of the spin density's size, which is 1.78 μB per atom, changes by −0.68% when squeezed and by +0.68% when stretched, so d ln m/d ln V is 0.34. The net moment doesn't change."]}, "run_times": {"this_property": ["r²SCAN relaxation in a fixed cell, 9 runs (7 atoms, 480 k-points, spin-polarised): from 20 s (1 step) to 46 s (4 steps) on 16 vCPUs (AMD EPYC), summing to 4.8 min."]}}